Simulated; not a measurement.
{"formula": "Sr3Ag8", "space_group": "Immm", "property": "plasma frequency and Fermi velocity", "method": {"name": "r²SCAN", "program": "The DFT code and BoltzTraP2 26.3.1", "known_error": "In our tests on 28 metals, its plasma frequencies missed the measured ones by 13% in the median and were mostly too high, most of all in the magnets Fe and FeSn, at 1.7 and 2.6 times the measured."}, "notes": ["BoltzTraP2 interpolated the bands from 2500 irreducible k-points. The sums over the Fermi surface are at 300 K, without spin–orbit coupling. The plasma frequency is Drude's, unscreened. All electrons are taken to have one mean free path λ, which isn't calculated. Correlations that make electrons heavier are left out."], "values": {"plasma_frequency_eV": 4.51, "rms_fermi_velocity_1e5_m_per_s": 7.54, "resistivity_times_mean_free_path_1e-16_ohm_m2": 19.4, "lowest_plasma_frequency_eV": 3.73, "highest_plasma_frequency_eV": 4.99, "resistivity_times_mean_free_path_along_best_axis_1e-16_ohm_m2": 15.8, "resistivity_times_mean_free_path_along_worst_axis_1e-16_ohm_m2": 28.1}, "structure": {"cell": {"a": 4.125, "b": 4.636, "c": 28.898}, "sites": [["Sr", "2a", 0, 0, 0], ["Sr", "4j", 0.5, 0, 0.3541], ["Ag", "4i", 0, 0, 0.255], ["Ag", "4i", 0, 0, 0.4524], ["Ag", "4j", 0.5, 0, 0.0968], ["Ag", "4j", 0.5, 0, 0.1909]], "relaxed_in": "r²SCAN", "starting_structure": "a calculated one from the Alexandria database"}, "ground_state": {"method": "r²SCAN", "program": "dft", "energy_above_hull_meV_per_atom": 45, "magnetic_order": "none"}, "notes_on_the_results": {"notes": ["The plasma frequency is 4.99 eV along c, 4.72 along b and 3.73 along a, with a root mean square of 4.51. On their own k-mesh, these sums have 0.34 states per eV and atom at the Fermi level.", "The resistivity times λ is 15.8 × 10⁻¹⁶ Ω m² along c, 17.9 along b and 28.1 along a, with a harmonic mean of 19.4."]}, "run_times": {"this_property": ["r²SCAN single point with band energies, 13 runs (11 atoms, 192 k-points): from 11 s (bands at 67 k-points) to 66 s (bands at 398 k-points) on 16 vCPUs, summing to 7.3 min.", "BoltzTraP2, band interpolation and Boltzmann transport, 5 runs (11 atoms): from 11 s (6 bands, 157 irreducible k-points) to 46 s (7 bands, 2,500 irreducible k-points) on 4 vCPUs (AMD EPYC), summing to 1.7 min.", "Together these used 2.1 vCPU-hours."]}}